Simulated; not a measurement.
{"formula": "KTaS4", "space_group": "C2/c", "property": "electric field gradients and quadrupole couplings", "method": {"name": "r²SCAN+rVV10", "program": "dft", "known_error": "In our tests on 74 crystals, 83 quadrupole couplings of various elements lay typically 10% from the measured ones, and within 25% four times in five, though small ones can be far off."}, "notes": ["The gradients are for atoms at rest. Vzz is the tensor's principal value of largest size. A coupling is the size of eQVzz/h, for the isotope's tabulated quadrupole moment Q (Stone, IAEA, INDC(NDS)-0833, 2021). A site's number counts its element's sites in the structure's order.", "Spin–orbit coupling is left out, which can move the gradients at and beside Ta. In our tests it moved some heavy elements' by next to nothing, and Bi's in Bi₂Se₃ by over half.", "The remaining notes are on the crystal's structure and ground state.", "The gap in r²SCAN+rVV10 is typically 20 to 30% too narrow, by our tests."], "caution": "Some of these results are doubtful; see the notes after them.", "structure": {"cell": {"a": 7.744, "b": 12.218, "c": 6.527, "beta": 92.62}, "sites": [["K", "4e", 0, 0.1339, 0.25], ["Ta", "4e", 0, 0.5603, 0.25], ["S", "8f", 0.1064, 0.2621, 0.6588], ["S", "8f", 0.2079, 0.4765, 0.0286]], "relaxed_in": "r²SCAN+rVV10", "starting_structure": "a calculated one from the Alexandria database"}, "values": {"sites": {"K": {"Vzz_1e21_V_per_m2": -0.85, "asymmetry": 0.49, "Vzz_axis": "at 34° to its shortest bond (to S)", "isotope": "39K", "quadrupole_coupling_size_MHz": 1.25, "highest_NQR_line_MHz": 0.647}, "Ta": {"Vzz_1e21_V_per_m2": -20.5, "asymmetry": 0.88, "isotope": "181Ta", "quadrupole_coupling_size_MHz": 1569, "highest_NQR_line_MHz": 308}, "S1": {"Vzz_1e21_V_per_m2": 23.3, "asymmetry": 0.43, "isotope": "33S", "quadrupole_coupling_size_MHz": 39.2, "highest_NQR_line_MHz": 20.2}, "S2": {"Vzz_1e21_V_per_m2": -3.12, "asymmetry": 0.58, "isotope": "33S", "quadrupole_coupling_size_MHz": 5.23, "highest_NQR_line_MHz": 2.76}}}, "ground_state": {"method": "r²SCAN+rVV10", "program": "dft", "energy_above_hull_meV_per_atom": 49, "magnetic_order": "none"}, "notes_on_the_results": {"notes": ["Where the asymmetry is near 1, Vzz's sign and axis say little."]}, "run_times": {"this_property": ["r²SCAN+rVV10 single point with electric field gradients (12 atoms, 120 k-points): 5 s on 16 vCPUs (AMD EPYC)."]}}